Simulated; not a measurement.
{"formula": "Gd4N2Se2S", "space_group": "C2/m", "property": "magnetic ground state among collinear orders", "method": {"name": "r²SCAN", "program": "dft", "known_error": "On compounds whose moments are Gd's in our tests, it told rightly whether a magnet has a net moment or is an antiferromagnet in 74 of 88, and gave a net moment to 14 of the 68 antiferromagnets. Its competing phases and elements may have used any of our builds. Put on one zero, their energies agreed within 0.13 meV per atom in nine of ten, but about one magnetic run in fifty ended in another state."}, "notes": ["The moments are spins alone, and a site's is that within a sphere whose radius is about 0.4 of its atom's shortest bond.", "A label such as Gd1 counts that element's sites, in the structure's order.", "The gap in r²SCAN is typically 20 to 30% too narrow, by our tests."], "caution": "Some of these results are doubtful; see the notes after them.", "structure": {"cell": {"a": 13.396, "b": 3.95, "c": 10.244, "beta": 130.36}, "sites": [["Gd", "4i", 0.2451, 0, 0.3578], ["Gd", "4i", 0.4415, 0, 0.1421], ["N", "4i", 0.3512, 0, 0.6408], ["Se", "4i", 0.1613, 0, 0.7697], ["S", "2a", 0, 0, 0]], "relaxed_in": "r²SCAN", "starting_structure": "a calculated one, made by putting other elements into a structure from the Materials Project or the Crystallography Open Database and relaxing it with the learned potential PET-OMat"}, "values": {"magnetic_order": "antiferromagnetic", "kind_of_order_is_decided_in_this_method": true, "net_moment_μB_per_formula_unit": 0.0, "site_moments_μB": {"Gd1": [6.85, -6.85], "Gd2": [6.8, -6.8]}, "list_of_orders": [{"order": "the ground state's order (spins opposed in all of the Gd1–Gd1 pairs at 3.45 Å, all of the Gd1–Gd2 pairs at 3.70 Å, none at 4.00 Å, all of the Gd2–Gd2 pairs at 4.10 Å, all at 5.70 Å, all of the Gd1–Gd1 pairs at 5.87 Å and all of the Gd1–Gd2 pairs at 5.91 Å)", "energy_meV_per_magnetic_atom": -4.4}, {"order": "spins opposed in half of the Gd1–Gd1 pairs at 3.45 Å, half of the Gd1–Gd2 pairs at 3.70 Å, all at 4.00 Å, none of the Gd2–Gd2 pairs at 4.10 Å, all at 5.70 Å, all of the Gd1–Gd1 pairs at 5.87 Å and all of the Gd1–Gd2 pairs at 5.91 Å", "energy_meV_per_magnetic_atom": -4.2}, {"order": "spins opposed in half of the Gd1–Gd1 pairs at 3.45 Å, half of the Gd1–Gd2 pairs at 3.70 Å, none at 4.00 Å, none of the Gd2–Gd2 pairs at 4.10 Å, all at 5.70 Å, all of the Gd1–Gd1 pairs at 5.87 Å and all of the Gd1–Gd2 pairs at 5.91 Å", "energy_meV_per_magnetic_atom": -4.2}, {"order": "parallel spins", "energy_meV_per_magnetic_atom": 0}]}, "ground_state": {"method": "r²SCAN", "program": "dft", "energy_above_hull_meV_per_atom": 0}, "notes_on_the_results": {"notes": ["By their coarse meshes of k-points, the list's energies can be several meV off.", "Spins are opposed in all of the Gd1–Gd1 pairs at 3.45 Å and in all of the Gd1–Gd2 pairs at 3.70 Å. The spins form alternating (001) layers, 1.7 to 2.2 Å apart. The pairs that Se or S bridges at over 140° are Gd–S–Gd at 5.70 Å (180°) and 5.87 Å (180°), all opposed; and Gd–Se–Gd at 5.91 Å (175°), all opposed.", "This is the lowest state found from 26 collinear starts. The list's distances and energies, per Gd, are from rougher runs with fewer k-points, on the structure relaxed from parallel spins. With the full k-points, and relaxed only where that promised a gain, this state lies 4.4 meV per Gd below parallel spins. Relaxing this order promised next to no gain, so its structure is the one to which the parallel start relaxed. The list leaves out further states, from −4.1 up."]}}